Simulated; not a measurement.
{"formula": "C4H10BN3", "space_group": "P2_1/c", "property": "refractive index and optical absorption", "method": {"name": "r²SCAN+rVV10 by independent particles, moved to HSE06's gap, without excitons, local fields, phonons or spin–orbit coupling", "program": "dft", "known_error": "In our tests on three crystals of molecules or rare-gas atoms the refractive index was 6 to 9% too high, partly because their relaxed cells are denser than the measured ones."}, "notes": ["The onsets rest on HSE06's gap, which is too narrow in such crystals, and leave out excitons, which lower a real edge and so take back much of that error, or reverse it. In our two tests, that gap lay 0.3 and 0.4 eV above the measured edge of absorption.", "Coordinates of k are in the reciprocal axes of the conventional cell.", "The remaining notes are on the crystal's structure and ground state.", "In a crystal of molecules, the gap in r²SCAN+rVV10 was typically 35 to 45% narrower than by G₀W₀ in our tests."], "structure": {"cell": {"a": 11.248, "b": 4.449, "c": 12.396, "beta": 102.13}, "sites": [["C", "4e", 0.0591, 0.2228, 0.1187], ["C", "4e", 0.2443, 0.1578, 0.8767], ["C", "4e", 0.2444, 0.5118, 0.2095], ["C", "4e", 0.4141, 0.6918, 0.3591], ["H", "4e", 0.0296, 0.6947, 0.8723], ["H", "4e", 0.06, -0.0219, 0.1178], ["H", "4e", 0.0813, 0.1904, 0.5435], ["H", "4e", 0.2087, 0.6562, 0.0257], ["H", "4e", 0.2724, 0.1911, 0.9646], ["H", "4e", 0.3072, 0.5614, 0.6346], ["H", "4e", 0.3805, 0.5571, 0.0991], ["H", "4e", 0.4117, 0.6025, 0.8113], ["H", "4e", 0.4174, 0.7464, 0.4453], ["H", "4e", 0.4941, 0.5613, 0.3514], ["B", "4e", 0.2856, 0.6759, 0.11], ["N", "4e", 0.1499, 0.2169, 0.3137], ["N", "4e", 0.1512, 0.1738, 0.711], ["N", "4e", 0.3037, 0.5228, 0.317]], "relaxed_in": "r²SCAN+rVV10", "starting_structure": "a measured one from the Crystallography Open Database"}, "values": {"refractive_index_at_long_wavelengths": 1.65, "electronic_permittivity": 2.72, "refractive_index_at_589_nm": 1.67, "refractive_index_at_589_nm_by_polarisation": {"along b": 1.62, "at 21° from a": 1.68, "at 33° from c": 1.72}, "birefringence_at_long_wavelengths": 0.094, "birefringence_at_589_nm": 0.098, "abbe_number": 42, "onset_of_direct_absorption_at_1_per_μm_eV": 6.21, "onset_above_band_gap_eV": 0.09, "onset_of_direct_absorption_at_10_per_μm_eV": 6.28, "direct_absorption_at_589_nm_per_μm": 0, "efficiency_of_an_ideal_solar_cell_0.5_μm_thick_by_direct_absorption_percent": 0.0}, "ground_state": {"method": "r²SCAN+rVV10", "program": "dft", "energy_above_hull_meV_per_atom": 319, "magnetic_order": "none"}, "notes_on_the_results": {"notes": ["Every transition is moved up by 1.00 eV, which makes the least direct gap 6.21 eV, as in HSE06. The band gap in HSE06 is 6.12 eV, and without phonons nothing is absorbed between the two.", "The transition across r²SCAN+rVV10's least direct gap, at a point near k = (0.38, 0.25, 0.03), is weak: its Kane energy 2|p|²/m is 0.15 eV, as a mean over polarisations. The first transition at that point whose mean Kane energy is 1 eV or more lies 0.15 eV higher. But absorption is strong just above that gap, so the transition across the least direct gap doesn't describe the edge.", "The polarisations' onsets lie close together: their spread, from where one reaches 1 per μm to where all do, is 0.06 eV.", "Up to 13 eV, the mean ε₂, smoothed by 0.1 eV, has peaks of 4.0 at 6.4 eV and 2.4 at 8.1 eV.", "The remaining notes are on the crystal's structure and ground state.", "Its volume ends 9% smaller than in the measured structure from which it began. The calculation leaves out thermal and zero-point expansion."]}, "run_times": {"this_property": ["HSE06 single point with band energies (72 atoms, 15 k-points, bands at 10 k-points): 53 s on 16 vCPUs (Intel Xeon).", "r²SCAN+rVV10 single point with independent-particle optics (72 atoms, 36 k-points, 246 bands, k·p interpolation between the k-points): 1.8 min on 16 vCPUs (Intel Xeon).", "r²SCAN+rVV10 single point with independent-particle optics (72 atoms, 36 k-points, 1 k-point for the optics, 110 empty bands): 73 s on 16 vCPUs (Intel Xeon).", "Together these used 62 vCPU-minutes."]}}